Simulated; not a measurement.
{"formula": "Cr3RuRh2", "space_group": "P4/mmm", "property": "magnetic ordering temperature, exchange couplings and magnons", "method": {"name": "r²SCAN linear response, with a classical Monte Carlo", "program": "The DFT code and UppASD 6.0.2"}, "notes": ["The spins are turned slightly, with all the electrons free to relax, and the energy is mapped on E = −Σ J e·e over pairs of unit vectors, so a positive J favours parallel spins.", "The model leaves out anisotropy, which can hold a collinear order against a small gain.", "The Curie–Weiss temperature is much rougher than an ordering temperature, and can have the wrong sign where couplings compete.", "A coupling's neighbours are the number of such pairs that an atom of its first site has, on average.", "An element's sites are numbered as they come in the structure.", "The remaining notes are on the crystal's structure and ground state.", "r²SCAN puts the magnetic metals Cr, Fe and Co too low in energy beside many of their compounds, so one that has been made can seem unstable, most of all where that element is among its competing phases.", "r²SCAN can give a metal moments that are too large, or that the real one lacks, and can choose the wrong order.", "r²SCAN's large moments on Cr made several metals' volumes over 5% too large in our tests."], "caution": "Some of these results are doubtful; see the notes after them.", "structure": {"cell": {"a": 2.714, "c": 11.007}, "sites": [["Cr", "1a", 0, 0, 0], ["Cr", "2g", 0, 0, 0.3341], ["Ru", "1d", 0.5, 0.5, 0.5], ["Rh", "2h", 0.5, 0.5, 0.1677]], "relaxed_in": "r²SCAN", "starting_structure": "a calculated one from the Alexandria database"}, "values": {"neel_temperature_K": null, "mean_field_temperature_K": null, "curie_weiss_temperature_K": -842, "model_keeps_the_order": false, "magnon_bandwidth_meV": null, "mean_spins_with_what_they_induce_μB": {"Cr1": 2.74, "Cr2": 2.25}, "chief_couplings": [{"pair": "Cr1–Cr1", "distance_Å": 2.71, "neighbours": 4, "spins": "opposed", "J_meV": -70.0}, {"pair": "Cr1–Cr1", "distance_Å": 3.84, "neighbours": 4, "spins": "parallel", "J_meV": -12.4}, {"pair": "Cr2–Cr2", "distance_Å": 2.71, "neighbours": 4, "spins": "opposed", "J_meV": -52.1}, {"pair": "Cr2–Cr2", "distance_Å": 3.65, "neighbours": 1, "spins": "parallel", "J_meV": -44.3}, {"pair": "Cr2–Cr2", "distance_Å": 3.84, "neighbours": 4, "spins": "parallel", "J_meV": -20.2}, {"pair": "Cr2–Cr2", "distance_Å": 5.43, "neighbours": 4, "spins": "parallel", "J_meV": 15.3}, {"pair": "Cr1–Cr2", "distance_Å": 3.68, "neighbours": 2, "spins": "parallel", "J_meV": -20.2}, {"pair": "Cr1–Cr2", "distance_Å": 4.57, "neighbours": 8, "spins": "opposed", "J_meV": -8.7}]}, "ground_state": {"method": "r²SCAN", "program": "dft", "energy_above_hull_meV_per_atom": 66, "magnetic_order": "antiferromagnetic"}, "notes_on_the_results": {"notes": ["In this calculation it is a metal.", "All of one atom's couplings add up to: Cr1 +381, Cr2 +217 meV. In such a sum each counts as positive where it favours this order. The model fades them out between 12 and 24 Å, and each sum is of the faded ones, though the chief couplings are given whole. Couplings that aren't listed change these sums markedly. In the model, parallel spins lie 240 meV per spin above this order, with the structure held.", "Cooled in UppASD, the model ends in a spiral or canted state, 2.8 meV per spin below this order. That gain is 2.0% of the cooled state's energy. In that state the Cr2–Cr2 pairs at 3.65 Å that are parallel in this order have a mean cosine of −0.31, and the Cr2–Cr2 pairs at 6.54 Å that are parallel in this order have a mean cosine of −0.31.", "In a classical Monte Carlo (UppASD) the cooled state orders at 785 K, against 1200 K in mean field. Since that state isn't the collinear order that was calculated, neither of its temperatures is given as a value. Couplings from small turns may not hold so far from the calculated order, so they suggest only that turning some spins would lower it.", "The response is on a k-mesh of 845 points, with a smearing of 0.1 eV.", "A metal's distant couplings converge slowly. In our test on 142 metals of up to 16 atoms, by the force theorem, a k-mesh 1.5 times as fine, with the couplings faded out by 36 Å, changed the mean-field temperature by a median 1%. It changed those stiffnesses and magnon speeds that we would give as values by a median 3%, and one in ten by over 14%, and it reversed the order's stability against small turns in 9 of the metals."]}, "run_times": {"this_property": ["r²SCAN single point (12 atoms, 100 k-points, spin-polarised, light settings): 16 s on 4 vCPUs (Intel Xeon).", "r²SCAN single point with exchange couplings (12 atoms, 845 k-points, spin-polarised): 25 min on 16 vCPUs (Intel Xeon).", "UppASD, classical Heisenberg Monte Carlo temperature scan with the model's ground state (6 spins and 6,356 couplings per cell, supercells of some thousands of spins): 16 min on 4 vCPUs (Intel Xeon).", "Together these used 7.8 vCPU-hours."]}}